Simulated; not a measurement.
{"formula": "Hf2NiIr5", "space_group": "Pbam", "property": "relaxed structure and formation energy", "method": {"name": "r²SCAN", "program": "dft", "known_error": "On alloys and other crystals with few anions or none in our tests, it missed measured formation enthalpies by 0.05 eV per atom and volumes by 1.5% on average. Its competing phases and elements may have used one too. Put on one zero, their energies agreed within 0.13 meV per atom in nine of ten, but about one magnetic run in fifty ended in another state."}, "notes": ["A learned potential took the relaxation's first steps, and DFT finished it. No distortion of lower symmetry was looked for, except any that an order of spins or orbitals brings, so the crystal may be unstable against one.", "The values with spin–orbit coupling rest on a further run, with no atom moved. All the others leave it out.", "The hull is built from a list of measured and predicted phases of these elements, in the same method. Most of those were relaxed by a learned potential and then loosely by DFT, which in a few left the potential's cell as it was.", "In our tests the cohesive energies of 22 transition metals missed by 0.4 eV per atom on average, and a compound carries its elements' errors in proportion.", "The states at the Fermi level are averaged over about 0.1 eV.", "A label such as Ir1 counts that element's sites, in the structure's order.", "The formation energy is relative to hcp Hf, ferromagnetic fcc Ni and fcc Ir.", "Our list of phases has no other structure of this formula, so none was compared."], "values": {"formation_energy_eV_per_atom": -0.784, "energy_above_hull_meV_per_atom": 6, "cohesive_energy_eV_per_atom": 7.41, "band_gap_eV": 0.0, "states_at_fermi_level_per_eV_per_atom": 0.56, "unenhanced_sommerfeld_coefficient_mJ_per_K2_per_mol_of_atoms": 1.32, "density_g_per_cm3": 19.11, "volume_Å3_per_atom": 14.95, "magnetic_order": "none", "formation_energy_with_spin_orbit_eV_per_atom": -0.783, "band_gap_with_spin_orbit_eV": 0.0, "states_at_fermi_level_with_spin_orbit_per_eV_per_atom": 0.59, "dimensions_of_bonding": 3, "is_polar": false, "nearest_neighbours_Å": {"Hf–Ir": 2.73, "Ni–Ir": 2.74, "Ir–Ir": 2.76}, "neighbours": {"Hf": "10 Ir at 2.73 to 2.79 Å and 2 Ni at 2.77 Å [cuboctahedron]", "Ni": "8 Ir (4 at 2.74, 2 at 2.76 and 2 at 2.77 Å) and 4 Hf at 2.77 Å [cuboctahedron]", "Ir1": "6 Ir (2 at 2.76 and 4 at 2.78 Å), 4 Hf at 2.76 Å and 2 Ni at 2.76 Å [cuboctahedron]", "Ir2": "4 Hf at 2.73 to 2.79 Å, 2 Ni at 2.74 Å and 6 Ir (2 at 2.77 and 4 at 2.78 Å) [cuboctahedron]", "Ir3": "7 Ir (3 at 2.76, 2 at 2.77 and 2 at 2.78 Å), 4 Hf (2 at 2.76 and 2 at 2.77 Å) and 1 Ni at 2.77 Å [cuboctahedron]"}, "shortest_distances_of_other_pairs_Å": {"Hf–Hf": 3.88, "Ni–Ni": 3.92}, "lowest_mixture_of_other_formulas": [{"formula": "HfIr3", "space_group": "Pm-3m", "share_of_atoms": 0.75, "formation_energy_eV_per_atom": -0.848, "structure_is_from": "the Materials Project"}, {"formula": "HfNi2Ir", "space_group": "P4/mmm", "share_of_atoms": 0.25, "formation_energy_eV_per_atom": -0.618, "structure_is_from": "Alexandria"}], "energy_above_that_mixture_meV_per_atom": 6}, "structure": {"cell": {"a": 5.522, "b": 11.044, "c": 3.923}, "sites": [["Hf", "4g", 0.2471, 0.3752, 0], ["Ni", "2b", 0, 0, 0.5], ["Ir", "2d", 0, 0.5, 0.5], ["Ir", "4g", 0.2419, 0.1233, 0], ["Ir", "4h", 0.0058, 0.7496, 0.5]], "relaxed_in": "r²SCAN", "before_relaxation": {"source": "a guess, made by putting other elements into another crystal's structure, and relaxing or resizing it with learned potentials", "space_group": "Pbam", "cell": {"a": 5.527, "b": 11.038, "c": 3.928}, "sites": [["Hf", "4g", 0.24, 0.3739, 0], ["Ni", "2b", 0, 0, 0.5], ["Ir", "2d", 0, 0.5, 0.5], ["Ir", "4g", 0.2352, 0.122, 0], ["Ir", "4h", 0.0131, 0.7506, 0.5]]}}, "notes_on_the_results": {"notes": ["The relaxed crystal is itself among the listed phases, one built by analogy with a form of Hf₂NiPt₅.", "No lower state came from starting with parallel or opposed spins."]}, "run_times": {"relaxation_and_ground_state": ["The learned potential PET-OMat, first guess at the structure, which DFT may not use (16 atoms): 9 s on 4 vCPUs (AMD EPYC).", "r²SCAN single point, 5 runs (16 atoms): from 17 s (140 k-points, light settings) to 29 s (192 k-points, light settings) on 4 vCPUs (AMD EPYC), summing to 2.1 min.", "r²SCAN single point, 9 runs: from 11 s (16 atoms, 140 k-points, spin-polarised, light settings) to 72 s (32 atoms, 84 k-points, spin-polarised, light settings) on 16 vCPUs (AMD EPYC), summing to 4.6 min.", "r²SCAN relaxation (16 atoms, 180 k-points, 4 steps): 13 s on 16 vCPUs (AMD EPYC).", "r²SCAN single point with band energies (16 atoms, 180 k-points, bands at 179 k-points): 20 s on 16 vCPUs (AMD EPYC).", "r²SCAN single point with density of states (16 atoms, 108 k-points, 864-point k-mesh for the density of states): 18 s on 16 vCPUs (AMD EPYC).", "r²SCAN+SOC single point with density of states (16 atoms, 108 k-points, 864-point k-mesh for the density of states): 76 s on 16 vCPUs (AMD EPYC).", "Together these used 1.9 vCPU-hours."]}}